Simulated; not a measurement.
{"formula": "SrY2Si3O10", "space_group": "P2_1/m", "property": "band gap", "method": {"name": "HSE06, without phonons or spin–orbit coupling, but for the values that name the coupling", "program": "dft"}, "notes": ["Coordinates of k are in the reciprocal axes of the conventional cell."], "caution": "The crystal's structure or ground state is in some doubt; see the notes after the results.", "structure": {"cell": {"a": 5.432, "b": 11.851, "c": 6.819, "beta": 105.75}, "sites": [["Sr", "2e", 0.2293, 0.25, 0.5149], ["Y", "4f", 0.171, 0.5967, 0.184], ["Si", "2e", 0.4092, 0.25, 0.0275], ["Si", "4f", 0.3005, 0.5596, 0.7028], ["O", "2e", 0.1203, 0.25, 0.878], ["O", "2e", 0.6171, 0.25, 0.8968], ["O", "4f", 0.1156, 0.5465, 0.8548], ["O", "4f", 0.1476, 0.6243, 0.4987], ["O", "4f", 0.4213, 0.0605, 0.6696], ["O", "4f", 0.4465, 0.1396, 0.1791]], "relaxed_in": "r²SCAN", "starting_structure": "a guess, made by putting other elements into a known structure and scaling its cell"}, "values": {"band_gap_eV": 6.45, "gap_type": "indirect", "valence_top_at": "zone-boundary point k = (0, 0, 0.5)", "conduction_bottom_at": "Γ", "least_direct_gap_eV": 6.57, "least_direct_gap_at": "Γ", "band_gap_with_spin_orbit_eV": 6.45}, "ground_state": {"method": "r²SCAN", "program": "dft", "energy_above_hull_meV_per_atom": 9, "band_gap_eV": 5.4, "magnetic_order": "none"}, "notes_on_the_results": {"notes": ["Spin–orbit coupling doesn't change the gap in r²SCAN on this structure, and so is taken not to change HSE06's.", "The remaining notes are on the crystal's structure and ground state.", "The crystal lies 9 meV per atom above another structure of this formula, a measured one (COD 9016530) in space group P-1."], "on_the_method": {"known_error": "In our tests on 19 crystals other than halides to which it gave over 6 eV, HSE06 missed the measured gap, mostly an edge of absorption, by 0.65 eV on average, and was usually too narrow."}}, "run_times": {"this_property": ["HSE06 single point with band energies (32 atoms, 12 k-points, bands at 6 k-points): 26 s on 16 vCPUs (AMD EPYC).", "r²SCAN+SOC single point with band energies (32 atoms, 24 k-points, with a search for the band edges over many further k-points): 28 s on 16 vCPUs (AMD EPYC).", "Together these used 14 vCPU-minutes.", "Of these, the runs added for a study of the band edges with spin–orbit coupling (methods run: r²SCAN+SOC) used 7.5 vCPU-minutes.", "A calculation may also rest on runs that weren't added for it."]}}